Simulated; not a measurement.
{"property": "local vibrational modes of a defect", "host": "germanium", "formula": "Ge", "defect": "C on a site of Ge paired with an interstitial F", "symbol": "C_Ge–F_i", "charge": "+1", "space_group_of_the_host": "Fd-3m", "series": ["Local modes of C on a site of Ge paired with another defect, in germanium", "Local modes of C_Ge–F_i in germanium, by charge", "Local modes of C_Ge–F_i(+1) across hosts"], "method": "Every value is calculated by DFT, and not measured, in the plane-wave PAW program VASP 6.6.1, and is in the meta-GGA r²SCAN unless it's under another method's name. The cell has 64 sites, on the measured lattice (at 298 K, doi:10.1107/S0021889875010965), with a shifted 2×2×2 k-mesh, a cutoff of 500 eV and the PAW files C_GW_new, F_GW_new and Ge_d. Its charge has a uniform background, and its forces no correction for that. Each run began with a rough one in PBEsol, from neutral atoms, whose mismatch in charge can set off a BRMIX warning there. The form and spin that it starts from were the lowest at this charge in HSE06, in a search of many sites, shapes and spins in our DFT code, on an earlier build, in which this charge is stable for some Fermi levels. That leaves out states whose carrier spreads into the host's bands. Such a search misses a lower form in about 4% of cases. r²SCAN relaxed that start, and moved each light atom (F#1 and C#2) by ±0.02 Å along three axes. The other force constants began as the perfect supercell's in r²SCAN, with guessed springs for new bonds. Those that a local mode needs were then calculated, by further moves along it, until at least 95% of it lay along calculated moves. That analysis is by our own code. To compare methods, r²SCAN, the screened hybrid HSE06 and the GGAs PBEsol and RPBE were each set to relax the defect in a cell of 64 sites with one k-point, and to move it there along the highest of those modes, up to three (only the highest of a degenerate set), allowing for a small change in their shape. All keep that one lattice. Each method's own would change its values. There is no dispersion term, spin–orbit coupling, temperature or zero-point expansion of the lattice.", "lab_check": "For modes of heavier atoms, r²SCAN passed a check against 45 measured lines in semiconductors, with none in an oxide. It found no mode for one. Its harmonic values of the rest were 2.0% off on average and 9% at worst, and its changes between defects in one host were 8% off, with the right sign in 269 of the 270 that were over 3%. HSE06 was about 2% off, and PBEsol and RPBE 3 to 4% too low. Over both H and heavier atoms, 45 isotope shifts were 4.6% off. Most of the measured lines were read in abstracts, reviews and tables, and no mode in a gap of the host's bands was among them.", "known_error": "No larger cell was tried in this host. In silicon, a cell of this size with this k-mesh mostly gave wavenumbers up to 3% lower than one of 216 sites, and another structure for H beside Pt or Ag. Harder PAW files at 950 eV changed 115 defects' modes by 0.5% on average and 7% at most. Moving every atom changed three defects' by at most 0.2%. A mode near a band's edge can count as local in one cell and not in another, and one can be missed if it's weakly localised, above all in a gap, or if it lies mostly on a displaced neighbour. Under 1,000 cm⁻¹ HSE06's values, which come from its forces, are now and then rough. ", "definitions": "A local mode here lies outside the perfect crystal's phonon bands (over 1% above their top, or in a gap and 2.5% clear of them), and has at least 30% of its kinetic energy on the light atoms and their neighbours. The defect's other atoms may have modes of their own, which are given apart, and only where they were calculated and lie over 2% above the bands. The point group is that of the atoms within about 3 Å of the defect, to 0.05 Å. Modes that it makes degenerate are given as one, at their mean, since the cell's shape and its k-points can split them, and can lower the point group too. Wavenumbers are harmonic unless they're called anharmonic, and are for each element's commonest isotope. Whether a mode shows in infrared absorption or Raman scattering isn't calculated. A light atom's force constants and own wavenumbers are with every other atom held, along its three principal axes, and aren't lines of a spectrum. Its quartiles are those of the wavenumbers among which its kinetic energy along that axis is shared once all atoms move. Inside the host's bands these are rough, since they rest mostly on the perfect crystal's force constants, and are no sharp lines. A small v is a vacancy.", "structure_in_r²SCAN": {"shape": "One F lies between the sites, with 2 Ge at 1.87 to 1.95 Å. One C lies on a 4-fold site of Ge, with 4 Ge at 2.03 to 2.13 Å. Those two atoms are 2.79 Å apart. Of the host's other atoms, these have drawn apart: Ge–Ge from 2.45 to 3.70 Å.", "point_group": "Cs", "atoms_Å": {"F#1": "0.000 0.000 0.000", "C#2": "-1.971 -1.977 0.096", "Ge#3": "-0.942 -0.948 -1.312", "Ge#4": "1.338 1.333 0.499", "Ge#5": "-3.175 -3.182 -1.093", "Ge#6": "-0.657 -3.094 1.345", "Ge#7": "-3.087 -0.664 1.345"}, "largest_force_left_eV/Å": 0.006}, "electrons_in_r²SCAN": {"net_spin_μB": 0, "least_gap_within_one_spin_at_the_k_point_eV": 0.57, "energies_of_other_net_spins_above_it_unrelaxed_with_64_sites_and_one_k_point_eV": {"2 μB": 0.8}}, "top_of_the_host's_phonon_bands_in_r²SCAN": "297 cm⁻¹, from the force constants of a perfect cell of 216 sites.", "local_modes": [{"r²SCAN_wavenumber_cm⁻¹": 587, "degeneracy": 1, "lies": "98% above the host's phonon bands", "shares_of_its_kinetic_energy": {"C#2": 0.88, "F#1": 0.06, "Ge#3": 0.03}, "moves_for_a_longest_of_1": {"F#1": "0.14 0.14 0.08", "C#2": "-0.67 -0.67 0.32", "Ge#3": "0.03 0.03 -0.06"}, "changes_of_bonds_with_those_moves": {"F#1–Ge#3": 0.21, "F#1–Ge#4": -0.22, "C#2–Ge#3": 0.98, "C#2–Ge#5": -0.64, "C#2–Ge#6": -0.13, "C#2–Ge#7": -0.13}, "direction_of_C#2's_move": "17° from a ⟨111⟩ direction", "isotopes_in_r²SCAN": [{"change": "¹³C in place of ¹²C at C#2", "wavenumber_cm⁻¹": 567, "shift_cm⁻¹": -20.1}], "by_method_with_64_sites_and_one_k_point_cm⁻¹": {"r²SCAN": 576, "HSE06": 588, "PBEsol": 562, "RPBE": 571}, "methods'_range_as_%_of_their_mean": 4.6}, {"r²SCAN_wavenumber_cm⁻¹": 544, "degeneracy": 1, "lies": "83% above the host's phonon bands", "shares_of_its_kinetic_energy": {"C#2": 0.84, "F#1": 0.09, "Ge#3": 0.02, "Ge#5": 0.02}, "moves_for_a_longest_of_1": {"F#1": "-0.17 -0.17 -0.11", "C#2": "0.18 0.18 0.97", "Ge#3": "0.04 0.04 -0.04", "Ge#5": "-0.03 -0.03 -0.05"}, "changes_of_bonds_with_those_moves": {"F#1–Ge#3": -0.26, "F#1–Ge#4": 0.28, "C#2–Ge#3": 0.56, "C#2–Ge#5": 0.82, "C#2–Ge#6": -0.61, "C#2–Ge#7": -0.61}, "direction_of_C#2's_move": "14° from a ⟨100⟩ direction", "isotopes_in_r²SCAN": [{"change": "¹³C in place of ¹²C at C#2", "wavenumber_cm⁻¹": 527, "shift_cm⁻¹": -17.4}], "by_method_with_64_sites_and_one_k_point_cm⁻¹": {"r²SCAN": 544, "HSE06": 563, "PBEsol": 534, "RPBE": 538}, "methods'_range_as_%_of_their_mean": 5.5}, {"r²SCAN_wavenumber_cm⁻¹": 493, "degeneracy": 1, "lies": "66% above the host's phonon bands", "motion": "It mainly stretches Ge#3–F#1.", "shares_of_its_kinetic_energy": {"F#1": 0.76, "C#2": 0.14, "Ge#3": 0.08}, "moves_for_a_longest_of_1": {"F#1": "0.55 0.55 0.63", "C#2": "0.32 0.30 0.30", "Ge#3": "-0.08 -0.08 -0.12", "Ge#5": "-0.03 -0.03 -0.02"}, "changes_of_bonds_with_those_moves": {"F#1–Ge#3": 1.16, "F#1–Ge#4": -0.96, "C#2–Ge#3": -0.11, "C#2–Ge#5": 0.58, "C#2–Ge#6": -0.23, "C#2–Ge#7": -0.21}, "direction_of_F#1's_move": "4° from a ⟨111⟩ direction", "isotopes_in_r²SCAN": [{"change": "¹³C in place of ¹²C at C#2", "wavenumber_cm⁻¹": 489, "shift_cm⁻¹": -3.6}], "by_method_with_64_sites_and_one_k_point_cm⁻¹": {"r²SCAN": 495, "HSE06": 499, "PBEsol": 465, "RPBE": 462}, "methods'_range_as_%_of_their_mean": 7.8}, {"r²SCAN_wavenumber_cm⁻¹": 490, "degeneracy": 1, "lies": "65% above the host's phonon bands", "shares_of_its_kinetic_energy": {"C#2": 0.94, "Ge#6": 0.02, "Ge#7": 0.02}, "moves_for_a_longest_of_1": {"C#2": "0.70 -0.71 0.00", "Ge#6": "-0.04 0.04 -0.01", "Ge#7": "-0.04 0.04 0.01"}, "changes_of_bonds_with_those_moves": {"C#2–Ge#6": -0.86, "C#2–Ge#7": 0.87}, "direction_of_C#2's_move": "0° from a ⟨110⟩ direction", "isotopes_in_r²SCAN": [{"change": "¹³C in place of ¹²C at C#2", "wavenumber_cm⁻¹": 472, "shift_cm⁻¹": -18.0}]}], "light_atoms_in_r²SCAN": [{"atom": "F#1", "neighbours_Å": {"Ge#3": 1.873, "Ge#4": 1.953}, "angle_between_them_°": 150, "principal_axes": [{"axis": "-0.58 -0.58 -0.57", "force_constant_eV/Å²": 16.4, "own_wavenumber_cm⁻¹": 484, "quartiles_cm⁻¹": [490, 490, 490]}, {"axis": "-0.41 -0.40 0.82", "force_constant_eV/Å²": 2.52, "own_wavenumber_cm⁻¹": 190, "quartiles_cm⁻¹": [100, 140, 250]}, {"axis": "-0.70 0.71 -0.01", "force_constant_eV/Å²": 0.72, "own_wavenumber_cm⁻¹": 101, "quartiles_cm⁻¹": [40, 110, 120]}]}, {"atom": "C#2", "neighbours_Å": {"Ge#3": 2.025, "Ge#5": 2.077, "Ge#6": 2.128, "Ge#7": 2.128}, "principal_axes": [{"axis": "-0.66 -0.66 0.36", "force_constant_eV/Å²": 14.1, "own_wavenumber_cm⁻¹": 566, "quartiles_cm⁻¹": [590, 590, 590]}, {"axis": "0.26 0.26 0.93", "force_constant_eV/Å²": 12.0, "own_wavenumber_cm⁻¹": 522, "quartiles_cm⁻¹": [540, 540, 540]}, {"axis": "0.71 -0.71 0.00", "force_constant_eV/Å²": 10.0, "own_wavenumber_cm⁻¹": 476, "quartiles_cm⁻¹": [490, 490, 490]}]}], "bonds_by_method_with_64_sites_and_one_k_point_Å": {"F#1–Ge#3": {"r²SCAN": 1.876, "HSE06": 1.869, "PBEsol": 1.891, "RPBE": 1.906}, "mean from C#2 to Ge#3 and Ge#5": {"r²SCAN": 2.054, "HSE06": 2.048, "PBEsol": 2.049, "RPBE": 2.054}}, "host_crystal": {"primitive_cell_Å": ["0.0000 2.8289 -2.8289", "-2.8285 -2.8288 0.0000", "0.0000 2.8289 2.8289"], "supercell_matrices": {"64 sites": [[2, 4, 2], [2, 0, 2], [2, 0, -2]]}}, "run_times": ["r²SCAN relaxation, force constants and local modes, in VASP, in the small cell, on a 2×2×2 k-mesh (65 atoms): 12,627 s on 32 vCPUs (AMD EPYC).", "r²SCAN relaxation and displacements, in VASP, in the small cell (65 atoms): 2,738 s on 16 vCPUs (AMD EPYC).", "HSE06 relaxation and displacements, in VASP, in the small cell (65 atoms): 5,384 s on 32 vCPUs (Intel Xeon).", "PBEsol relaxation and displacements, in VASP, in the small cell (65 atoms): 1,024 s on 16 vCPUs (AMD EPYC).", "RPBE relaxation and displacements, in VASP, in the small cell (65 atoms): 1,292 s on 16 vCPUs (AMD EPYC).", "r²SCAN single point at another spin, in VASP, in the small cell (65 atoms): 601 s on 32 vCPUs (Intel Xeon)."]}